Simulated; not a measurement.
{"formula": "BaSnGeO5", "space_group": "C2/c", "property": "orbital make-up of the electronic states", "method": {"name": "r²SCAN, with Löwdin's projections of the states", "program": "our DFT code", "known_error": "In our tests on 61 crystals, our DFT code and VASP agreed within 0.05 eV on a centre and 1 point on a share nine times in ten, but another choice of orbitals often changes a share by 10 to 60% of itself, and typically moves a centre by 0.1 eV, or by 0.3 for an early metal's d and 0.7 for a metal's p."}, "notes": ["Our DFT code projects the states on free atoms' orbitals, made orthogonal by Löwdin's method, and our own script averages over energy, so counts and shares are approximate.", "A shell's centre is the mean energy of the middle 80% of its filled states, over all its element's atoms, and its marks are the means around their 10% and 90% points. Its count includes its share of the bonds, so a formally empty shell has one too.", "What a shell has below the lowest energy that is counted, as in the 2s bands of N, O and F, is left out, so its count can be short.", "Energies are from the valence-band top, and states are counted down to −12 eV, or −17 for Ba 5p, Sn 5s and Ge 4s. A shell may have gaps between its marks, so its centre is a mean and needn't be a level. Weight in a distant band can pull a mark far out, and the centre too.", "The shares of the highest filled and the lowest empty state are means over any states that are degenerate with them. Those within 0.3 eV can differ, since a flatter band nearby can outweigh that state.", "The empty d shell of Ba is projected on for the shares, and not for the counts.", "The d shell of Ba is wide enough to take in part of the neighbours' states, so its weight in the filled states can be too high.", "These states are calculated without spin–orbit coupling, which would split Ba 5p and Sn 5p.", "The remaining notes are on the crystal's structure and ground state.", "The gap in r²SCAN is typically 20 to 30% too narrow, by our tests."], "caution": "Some of these results are doubtful; see the notes after them.", "structure": {"cell": {"a": 7.101, "b": 9.57, "c": 7.412, "beta": 113.46}, "sites": [["Ba", "4e", 0, 0.3382, 0.25], ["Sn", "4a", 0, 0, 0], ["Ge", "4e", 0, 0.6918, 0.25], ["O", "4e", 0, 0.0688, 0.25], ["O", "8f", 0.096, 0.2026, 0.6099], ["O", "8f", 0.1896, 0.4205, 0.9142]], "relaxed_in": "r²SCAN", "starting_structure": "a calculated one from the Alexandria database"}, "values": {"filled_shells": {"Ba 5p": {"electrons_per_atom": 5.9, "centre_eV": -9.73, "lower_mark_eV": -9.9, "upper_mark_eV": -8.0}, "Sn 5s": {"electrons_per_atom": 0.6, "centre_eV": -6.51, "lower_mark_eV": -8.9, "upper_mark_eV": -3.8}, "Sn 5p": {"electrons_per_atom": 0.9, "centre_eV": -3.78, "lower_mark_eV": -6.2, "upper_mark_eV": -1.8}, "Ge 4s": {"electrons_per_atom": 0.5, "centre_eV": -6.82, "lower_mark_eV": -8.1, "upper_mark_eV": -4.9}, "Ge 4p": {"electrons_per_atom": 1.0, "centre_eV": -3.61, "lower_mark_eV": -5.4, "upper_mark_eV": -1.9}, "O 2p": {"electrons_per_atom": 5.1, "centre_eV": -1.89, "lower_mark_eV": -5.3, "upper_mark_eV": -0.4}}, "shares_within_0.3_eV_of_the_valence_band_top_percent": {"O 2p": 96, "Ba 5d": 1, "the rest": 2}, "shares_within_0.3_eV_of_the_conduction_band_bottom_percent": {"Sn 5s": 26, "O 2p": 18, "Ge 4s": 11, "Ge 4p": 1, "the rest": 44}, "shares_of_the_highest_filled_state_percent": {"O 2p": 97, "Ba 5d": 1, "the rest": 2}, "shares_of_the_lowest_empty_state_percent": {"Sn 5s": 25, "O 2p": 16, "Ge 4s": 11, "the rest": 47}}, "ground_state": {"method": "r²SCAN", "program": "our DFT code", "energy_above_hull_meV_per_atom": 19, "magnetic_order": "none"}, "notes_on_the_results": {"notes": ["The highest energy at which Ba 5p holds most of the states is −9.57 eV, and the next band begins 1.55 eV above that.", "The rest of the states lies in shells that aren't named, such as most elements' outer s, or in no orbital, as between the atoms. At the conduction-band bottom it is so large that the named shells are a poor description. Most metals' empty p shells aren't projected on, so their neighbours' counts and shares take in part of that weight."]}, "run_times": {"this_property": ["Our DFT code, r²SCAN single point with density of states, 2 runs (16 atoms, 100 k-points, 968-point k-mesh for the density of states): 32 to 34 s each on 16 vCPUs (AMD EPYC).", "Of these, the runs added for the analysis of the shells (methods run: r²SCAN) used 8.5 vCPU-minutes.", "Of these, the runs added for the analysis of the band edges (methods run: r²SCAN) used 9.1 vCPU-minutes.", "A calculation may also rest on runs that weren't added for it."]}}